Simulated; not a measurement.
{"material": "amorphous Sb₁₅Se₈₅", "nominal_atomic_percent": {"Sb": 15.0, "Se": 85.0}, "how_its_cells_were_made": "A learned potential (a NEP) cooled 6 melts of about 100 atoms (starting temperature 1200 K) at 0.7 K/ps, under 0.3 GPa, and another, PET-MAD, annealed them. VASP, in r²SCAN+rVV10 without spin, then relaxed each glass's atoms and volume at 0 K. The melts were cooled under a load, which was chosen to bring six trial glasses near their measured densities. So fast a quench leaves more disorder than a real glass has, and the composition may really crystallise or unmix.", "cell": "Number 2 of 6. One cell's values scatter about the glass's.", "atoms_in_the_cell": {"Sb": 14, "Se": 83}, "structure": {"method": "A learned potential's quench, last relaxed in r²SCAN+rVV10 by our DFT code.", "cubic_cell_side_angstrom": 14.484, "positions_angstrom": {"Sb": [[5.81, 10.62, 13.35], [5.06, 5.44, 9.77], [1.29, 7.28, 9.16], [0.89, 7.69, 5.28], [6.45, 9.66, 6.76], [9.41, 9.12, 13.66], [4.56, 12.81, 5.64], [5.09, 9.86, 2.91], [7.81, 6.66, 2.93], [1.55, 10.97, 7.42], [3.63, 4.8, 13.01], [8.12, 6.56, 7.86], [7.15, 13.58, 11.1], [12.45, 9.58, 7.74]], "Se": [[14.38, 2.74, 4.69], [12.01, 9.01, 14.23], [12.2, 1.2, 2.25], [9.85, 14.23, 4.81], [8.03, 12.11, 13.05], [6.28, 1.7, 4.96], [12.07, 3.32, 12.77], [11.44, 4.4, 5.84], [11.37, 11.96, 8.54], [4.73, 7.47, 11.88], [9.98, 3.77, 4.12], [9.08, 9.97, 4.66], [13.13, 13.38, 8.56], [7.78, 1.64, 3.14], [9.23, 6.05, 10.16], [2.28, 8.04, 2.4], [7.25, 8.91, 1.74], [10.64, 7.93, 10.26], [11.81, 2.4, 7.1], [0.45, 9.31, 1.58], [4.35, 2.08, 3.68], [4.27, 14.45, 2.64], [9.36, 9.71, 11.14], [9.33, 0.51, 11.3], [2.46, 1.45, 9.52], [14.23, 6.05, 0.44], [1.79, 9.48, 11.98], [3.3, 8.46, 13.51], [1.4, 3.13, 6.43], [4.0, 14.23, 9.05], [4.1, 5.82, 3.71], [10.36, 8.02, 4.82], [12.59, 5.43, 11.86], [6.38, 4.81, 1.71], [0.05, 0.74, 13.52], [1.1, 1.8, 2.9], [9.92, 6.37, 1.22], [2.82, 8.64, 7.51], [13.39, 1.71, 11.69], [0.14, 12.87, 2.12], [6.58, 8.32, 8.97], [10.33, 14.32, 1.55], [6.6, 4.48, 7.84], [7.39, 13.58, 7.55], [1.78, 5.77, 1.41], [12.18, 8.75, 3.44], [3.35, 10.51, 10.53], [5.54, 6.08, 14.34], [2.69, 11.25, 4.79], [2.47, 5.53, 5.37], [11.26, 3.32, 2.15], [6.88, 1.42, 14.4], [14.05, 6.59, 7.28], [11.63, 12.68, 5.19], [5.02, 11.78, 1.0], [14.34, 9.95, 9.4], [2.36, 1.06, 13.36], [14.03, 10.41, 5.8], [11.4, 12.71, 12.93], [5.55, 0.41, 12.82], [9.07, 6.53, 13.54], [11.22, 12.33, 0.82], [2.69, 4.97, 8.94], [8.89, 2.3, 9.76], [9.21, 0.54, 6.92], [11.08, 3.0, 9.25], [5.03, 11.47, 7.9], [3.14, 2.81, 0.26], [13.33, 13.93, 6.11], [13.39, 6.79, 3.62], [6.46, 11.68, 4.27], [1.57, 14.07, 3.67], [4.18, 12.17, 11.99], [8.86, 10.74, 6.9], [5.19, 3.43, 11.41], [6.04, 0.92, 8.45], [0.7, 1.39, 8.03], [6.75, 14.39, 1.81], [1.31, 11.38, 0.81], [13.49, 11.91, 12.46], [5.49, 7.43, 4.78], [0.24, 6.03, 12.55], [12.99, 9.56, 12.2]]}}, "density": {"method": "The volume that VASP's r²SCAN+rVV10 gave after the learned potential's quench.", "known_error": "It was about 4% under the measured density in 32 chalcogenide glasses and films.", "g_per_cm3": 4.51}, "thermal_conductivity": {"method": "Calculated by the harmonic theory of Allen and Feldman, in r²SCAN+rVV10 without spin, by our plane-wave PAW DFT code. That relaxed the cell's atoms again at its volume, to 0.003 eV/Å, and found its force constants by perturbation theory, at 300 eV and Γ. They were interpolated to 4×4×4 wavevectors. The long-ranged forces of the Born charges are left out in this cell, where the filled and empty levels at that k-point, which may be a defect's, lie within 0.5 eV, and the levels there are smeared by 0.05 eV. A mode's diffusivity sums its couplings to the others by the heat flux, and we gave that sum's delta function a Gaussian's standard deviation of 0.33 meV, which is four spacings of the lower half of the modes. The modes have Bose–Einstein statistics, and the structure is frozen at every temperature. Anharmonicity, the long free paths of sound waves, any electrons' heat and a film's interfaces are left out.", "known_error": "It usually reads low, and it failed its check on changes. For about 35 chalcogenide glasses and films at room temperature, it gave a median of about 0.75 of the measured value, and 0.6 to 1.15 for eight in ten. Most bulk selenides read about 0.7, as did Ge₂Sb₂Te₅, the best-measured film, while one laboratory's films and two Te-rich glasses mostly read high. It followed the changes among bulk Ge–Ga–Se glasses, but among like tellurides it did worse than assuming none. Other temperatures are unchecked, and many such glasses soften or crystallise below 600 K.", "cautions": ["Some of these results are doubtful; see the notes after them."], "at_300_k_w_per_m_k": 0.132, "along_x_y_and_z_at_300_k_w_per_m_k": [0.142, 0.116, 0.137], "by_temperature_w_per_m_k": {"100 K": 0.124, "150 K": 0.128, "200 K": 0.13, "250 K": 0.131, "300 K": 0.132, "400 K": 0.132, "500 K": 0.132, "600 K": 0.133}, "notes_on_the_results": {"cautions": ["In this cell, some interpolated modes away from Γ are imaginary, and are left out."]}}, "run_times": ["r²SCAN+rVV10 relaxation, perturbation theory and Allen–Feldman sums in our DFT code (97 atoms): 1,306 s on 16 vCPUs (AMD EPYC)."]}